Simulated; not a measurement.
{"formula": "Ni2Mn3Ti(PO4)6", "space_group": "P1", "property": "electric field gradients and quadrupole couplings", "method": {"name": "r²SCAN+U (U = 2.4 eV on Ni, 1.7 eV on Mn and 1.4 eV on Ti)", "program": "our DFT code", "known_error": "In our tests on 74 crystals, none a known magnet or with a U, 83 quadrupole couplings lay typically 10% from the measured ones, but small ones can be far off, and in four salts with nearly degenerate d orbitals Fe's Mössbauer splittings were mostly 1.6 to 3 times too large."}, "notes": ["The gradients are for atoms at rest. Vzz is the tensor's principal value of largest size. A coupling is the size of eQVzz/h, for the isotope's tabulated quadrupole moment Q (Stone, IAEA, INDC(NDS)-0833, 2021). A site's number counts its element's sites in the structure's order.", "The gradients are those of the magnetic state, whose order, uneven filling of the orbitals or slight distortion can give a site a gradient or an asymmetry that the structure's symmetry forbids. Where it makes a site's atoms differ, the largest is given. An NQR line leaves out the hyperfine field of that order, which would split it.", "The remaining notes are on the crystal's structure and ground state.", "In our tests on oxides, the gap in r²SCAN with a U missed measured ones by 0.5 eV on average, and was about as often too wide as too narrow.", "r²SCAN+U can choose the wrong magnetic order, or give one to a crystal that really has none.", "With a U, an order of the d orbitals can distort a crystal far more than it really does."], "caution": "Some of these results are doubtful; see the notes after them.", "structure": {"cell": {"a": 8.231, "b": 8.434, "c": 8.445, "alpha": 119.89, "beta": 118.56, "gamma": 90.02}, "sites": [["Ni", "1a", 0, 0, 0], ["Ni", "1a", 0.4985, 0.4974, 0.9942], ["Mn", "1a", 0.1394, 0.855, 0.71], ["Mn", "1a", 0.3644, 0.6415, 0.2855], ["Mn", "1a", 0.6426, 0.357, 0.716], ["Ti", "1a", 0.8549, 0.1386, 0.2838], ["P", "1a", 0.0424, 0.2432, 0.7841], ["P", "1a", 0.2534, 0.457, 0.4973], ["P", "1a", 0.4516, 0.9617, 0.2166], ["P", "1a", 0.5467, 0.0445, 0.7933], ["P", "1a", 0.7517, 0.5435, 0.5031], ["P", "1a", 0.955, 0.7414, 0.1953], ["O", "1a", 0.0541, 0.0815, 0.8238], ["O", "1a", 0.0948, 0.257, 0.3239], ["O", "1a", 0.1176, 0.6792, 0.1696], ["O", "1a", 0.1909, 0.6168, 0.6217], ["O", "1a", 0.2396, 0.3974, 0.9391], ["O", "1a", 0.2523, 0.9463, 0.0495], ["O", "1a", 0.3146, 0.4911, 0.3718], ["O", "1a", 0.3835, 0.0091, 0.8205], ["O", "1a", 0.417, 0.4405, 0.681], ["O", "1a", 0.4531, 0.7627, 0.1824], ["O", "1a", 0.5029, 0.1217, 0.444], ["O", "1a", 0.5222, 0.8917, 0.5842], ["O", "1a", 0.5581, 0.2467, 0.8272], ["O", "1a", 0.5902, 0.5491, 0.3127], ["O", "1a", 0.6081, 0.0072, 0.1821], ["O", "1a", 0.6832, 0.501, 0.6206], ["O", "1a", 0.7481, 0.0731, 0.9816], ["O", "1a", 0.7517, 0.5788, 0.0116], ["O", "1a", 0.8272, 0.3852, 0.3957], ["O", "1a", 0.8834, 0.316, 0.8167], ["O", "1a", 0.9113, 0.7412, 0.6838], ["O", "1a", 0.9349, 0.9057, 0.1573], ["O", "1a", 0.9778, 0.7975, 0.4047], ["O", "1a", 0.9825, 0.1638, 0.5498]], "relaxed_in": "r²SCAN+U (U = 2.4 eV on Ni, 1.7 eV on Mn and 1.4 eV on Ti)", "starting_structure": "a calculated one from the Materials Project"}, "values": {"sites": {"Ni1": {"Vzz_1e21_V_per_m2": 3.74, "asymmetry": 0.92, "isotope": "61Ni", "quadrupole_coupling_size_MHz": 14.7, "highest_NQR_line_MHz": 8.3}, "Ni2": {"Vzz_1e21_V_per_m2": -3.49, "asymmetry": 0.92, "isotope": "61Ni", "quadrupole_coupling_size_MHz": 13.7, "highest_NQR_line_MHz": 7.74}, "Mn1": {"Vzz_1e21_V_per_m2": -8.23, "asymmetry": 0.11, "Vzz_axis": "towards a neighbouring O", "isotope": "55Mn", "quadrupole_coupling_size_MHz": 65.7, "highest_NQR_line_MHz": 19.6}, "Mn2": {"Vzz_1e21_V_per_m2": -8.63, "asymmetry": 0.36, "Vzz_axis": "towards a neighbouring O", "isotope": "55Mn", "quadrupole_coupling_size_MHz": 68.8, "highest_NQR_line_MHz": 20.2}, "Mn3": {"Vzz_1e21_V_per_m2": 1.19, "asymmetry": 0.52, "Vzz_axis": "at 50° to its shortest bond (to O)", "isotope": "55Mn", "quadrupole_coupling_size_MHz": 9.53, "highest_NQR_line_MHz": 2.73}, "Ti": {"Vzz_1e21_V_per_m2": 0.48, "asymmetry": 0.43, "isotope": "49Ti", "quadrupole_coupling_size_MHz": 2.85, "highest_NQR_line_MHz": 0.599}, "P1": {"Vzz_1e21_V_per_m2": -2.1, "asymmetry": 0.83}, "P2": {"Vzz_1e21_V_per_m2": 1.73, "asymmetry": 0.19}, "P3": {"Vzz_1e21_V_per_m2": 1.99, "asymmetry": 0.89}, "P4": {"Vzz_1e21_V_per_m2": -2.81, "asymmetry": 0.85}, "P5": {"Vzz_1e21_V_per_m2": 1.48, "asymmetry": 0.15}, "P6": {"Vzz_1e21_V_per_m2": -2.7, "asymmetry": 0.96}, "O1": {"Vzz_1e21_V_per_m2": -10.2, "asymmetry": 0.89, "isotope": "17O", "quadrupole_coupling_size_MHz": 6.34, "highest_NQR_line_MHz": 1.71}, "O2": {"Vzz_1e21_V_per_m2": 9.83, "asymmetry": 0.63, "isotope": "17O", "quadrupole_coupling_size_MHz": 6.08, "highest_NQR_line_MHz": 1.71}, "O3": {"Vzz_1e21_V_per_m2": 10.9, "asymmetry": 0.2, "isotope": "17O", "quadrupole_coupling_size_MHz": 6.76, "highest_NQR_line_MHz": 2.01}, "O4": {"Vzz_1e21_V_per_m2": 11.3, "asymmetry": 0.17, "isotope": "17O", "quadrupole_coupling_size_MHz": 7.02, "highest_NQR_line_MHz": 2.09}, "O5": {"Vzz_1e21_V_per_m2": 10.6, "asymmetry": 0.47, "isotope": "17O", "quadrupole_coupling_size_MHz": 6.55, "highest_NQR_line_MHz": 1.89}, "O6": {"Vzz_1e21_V_per_m2": 10.0, "asymmetry": 0.61, "isotope": "17O", "quadrupole_coupling_size_MHz": 6.2, "highest_NQR_line_MHz": 1.75}, "O7": {"Vzz_1e21_V_per_m2": 11.3, "asymmetry": 0.19, "isotope": "17O", "quadrupole_coupling_size_MHz": 6.99, "highest_NQR_line_MHz": 2.08}, "O8": {"Vzz_1e21_V_per_m2": 11.2, "asymmetry": 0.17, "isotope": "17O", "quadrupole_coupling_size_MHz": 6.91, "highest_NQR_line_MHz": 2.06}, "O9": {"Vzz_1e21_V_per_m2": -11.2, "asymmetry": 0.83, "isotope": "17O", "quadrupole_coupling_size_MHz": 6.94, "highest_NQR_line_MHz": 1.89}, "O10": {"Vzz_1e21_V_per_m2": -10.1, "asymmetry": 0.99, "isotope": "17O", "quadrupole_coupling_size_MHz": 6.26, "highest_NQR_line_MHz": 1.66}, "O11": {"Vzz_1e21_V_per_m2": 12.8, "asymmetry": 0.17, "isotope": "17O", "quadrupole_coupling_size_MHz": 7.92, "highest_NQR_line_MHz": 2.36}, "O12": {"Vzz_1e21_V_per_m2": 9.18, "asymmetry": 0.12, "isotope": "17O", "quadrupole_coupling_size_MHz": 5.68, "highest_NQR_line_MHz": 1.7}, "O13": {"Vzz_1e21_V_per_m2": -11.4, "asymmetry": 0.74, "isotope": "17O", "quadrupole_coupling_size_MHz": 7.06, "highest_NQR_line_MHz": 1.95}, "O14": {"Vzz_1e21_V_per_m2": 10.0, "asymmetry": 0.91, "isotope": "17O", "quadrupole_coupling_size_MHz": 6.22, "highest_NQR_line_MHz": 1.67}, "O15": {"Vzz_1e21_V_per_m2": 9.47, "asymmetry": 0.13, "isotope": "17O", "quadrupole_coupling_size_MHz": 5.86, "highest_NQR_line_MHz": 1.75}, "O16": {"Vzz_1e21_V_per_m2": 12.5, "asymmetry": 0.19, "isotope": "17O", "quadrupole_coupling_size_MHz": 7.76, "highest_NQR_line_MHz": 2.31}, "O17": {"Vzz_1e21_V_per_m2": 9.58, "asymmetry": 0.69, "isotope": "17O", "quadrupole_coupling_size_MHz": 5.93, "highest_NQR_line_MHz": 1.65}, "O18": {"Vzz_1e21_V_per_m2": -11.5, "asymmetry": 0.76, "isotope": "17O", "quadrupole_coupling_size_MHz": 7.1, "highest_NQR_line_MHz": 1.95}, "O19": {"Vzz_1e21_V_per_m2": 9.66, "asymmetry": 0.06, "isotope": "17O", "quadrupole_coupling_size_MHz": 5.98, "highest_NQR_line_MHz": 1.79}, "O20": {"Vzz_1e21_V_per_m2": 12.5, "asymmetry": 0.22, "isotope": "17O", "quadrupole_coupling_size_MHz": 7.76, "highest_NQR_line_MHz": 2.3}, "O21": {"Vzz_1e21_V_per_m2": -9.82, "asymmetry": 0.98, "isotope": "17O", "quadrupole_coupling_size_MHz": 6.08, "highest_NQR_line_MHz": 1.61}, "O22": {"Vzz_1e21_V_per_m2": 9.6, "asymmetry": 0.69, "isotope": "17O", "quadrupole_coupling_size_MHz": 5.94, "highest_NQR_line_MHz": 1.65}, "O23": {"Vzz_1e21_V_per_m2": 9.36, "asymmetry": 0.2, "isotope": "17O", "quadrupole_coupling_size_MHz": 5.79, "highest_NQR_line_MHz": 1.72}, "O24": {"Vzz_1e21_V_per_m2": 9.56, "asymmetry": 0.06, "isotope": "17O", "quadrupole_coupling_size_MHz": 5.92, "highest_NQR_line_MHz": 1.77}}}, "ground_state": {"method": "r²SCAN+U", "program": "our DFT code", "energy_above_hull_meV_per_atom": 42, "magnetic_order": "ferrimagnetic"}, "notes_on_the_results": {"notes": ["By Löwdin's projections, Mn1's d orbitals hold 4.92 electrons, and dxy + dx²−y² − (dxz + dyz)/2 − dz² is −0.48, with z along the axis of Vzz; Mn2's d orbitals hold 4.93 electrons, and dxy + dx²−y² − (dxz + dyz)/2 − dz² is −0.50, with z along the axis of Vzz; Mn3's d orbitals hold 4.88 electrons, and dxy + dx²−y² − (dxz + dyz)/2 − dz² is +0.03, with z along the axis of Vzz. These counts move charge from anions to cations, so they compare only between sites with like neighbours, and to about 0.03 electron. A positive imbalance makes Vzz more positive, but uneven p orbitals, which aren't counted, often outweigh it.", "The gradient at Ni1 and Ni2 is less sure than the known error says. In our repeats of gradients over 0.3 × 10²¹ V/m² that passed our other checks, our DFT code's and VASP's sizes differed by over a quarter at 17 of 48 sites of Ni and 12 of 44 of Ir, against 4% of all others.", "Where the asymmetry is near 1, Vzz's sign and axis say little.", "The remaining notes are on the crystal's structure and ground state.", "The crystal's relaxation began in space group R3 with 36 atoms in the primitive cell, and didn't keep that symmetry.", "The electrons with a U may settle in several states, and this is the lowest that a search found in this cell."]}, "run_times": {"this_property": ["Our DFT code, r²SCAN+U single point with electric field gradients (36 atoms, 144 k-points, spin-polarised): 4.9 min on 16 vCPUs (AMD EPYC).", "Our DFT code, r²SCAN+U single point (36 atoms, 144 k-points, spin-polarised): 4.8 min on 16 vCPUs (AMD EPYC).", "Together these used 2.6 vCPU-hours."]}}